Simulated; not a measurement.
{"formula": "Li2PbCdBr6", "space_group": "R3", "property": "electric field gradients and quadrupole couplings", "method": {"name": "r²SCAN+rVV10", "program": "dft", "known_error": "In our tests on 74 crystals, 83 quadrupole couplings of various elements lay typically 10% from the measured ones, and within 25% four times in five, though small ones can be far off."}, "notes": ["The gradients are for atoms at rest. Vzz is the tensor's principal value of largest size. A coupling is the size of eQVzz/h, for the isotope's tabulated quadrupole moment Q (Stone, IAEA, INDC(NDS)-0833, 2021). A site's number counts its element's sites in the structure's order.", "Spin–orbit coupling is left out, which can move the gradients at and beside Pb. In our tests it moved some heavy elements' by next to nothing, and Bi's in Bi₂Se₃ by over half.", "We haven't compared a gradient at Pb with measurement, so the known error doesn't cover it.", "The remaining notes are on the crystal's structure and ground state.", "Without spin–orbit coupling, the gap in r²SCAN+rVV10 of a halide of Tl or Pb is typically about 10% too narrow.", "With spin–orbit coupling a gap in r²SCAN+rVV10 is usually too narrow, so it needn't be nearer the real one than the gap without."], "structure": {"cell": {"a": 7.019, "c": 19.165}, "sites": [["Li", "3a", 0, 0, 0], ["Li", "3a", 0, 0, 0.4967], ["Pb", "3a", 0, 0, 0.1957], ["Cd", "3a", 0, 0, 0.6908], ["Br", "9b", 0.0011, 0.3492, 0.7555], ["Br", "9b", 0.0097, 0.6204, 0.2602]], "relaxed_in": "r²SCAN+rVV10", "starting_structure": "a calculated one from the Alexandria database"}, "values": {"sites": {"Li1": {"Vzz_1e21_V_per_m2": 0.015, "asymmetry": 0.0, "isotope": "7Li", "quadrupole_coupling_size_MHz": 0.015, "highest_NQR_line_MHz": 0.007}, "Li2": {"Vzz_1e21_V_per_m2": 0.0}, "Pb": {"Vzz_1e21_V_per_m2": 5.03, "asymmetry": 0.0}, "Cd": {"Vzz_1e21_V_per_m2": 1.02, "asymmetry": 0.0}, "Br1": {"Vzz_1e21_V_per_m2": 17.1, "asymmetry": 0.5, "Vzz_axis": "at 63° to its shortest bond (to Li)", "isotope": "79Br", "quadrupole_coupling_size_MHz": 128, "highest_NQR_line_MHz": 66.3}, "Br2": {"Vzz_1e21_V_per_m2": 12.1, "asymmetry": 0.53, "Vzz_axis": "at 73° to its shortest bond (to Li)", "isotope": "79Br", "quadrupole_coupling_size_MHz": 90.3, "highest_NQR_line_MHz": 47.3}}}, "ground_state": {"method": "r²SCAN+rVV10", "program": "dft", "energy_above_hull_meV_per_atom": 37, "magnetic_order": "none"}, "notes_on_the_results": {"notes": ["By Löwdin's projections, Br1's p orbital along the axis of Vzz holds 1.78 electrons, and the two across it 1.91 each on average; Br2's p orbital along the axis of Vzz holds 1.78 electrons, and the two across it 1.90 each on average. These counts move charge from anions to cations, so they compare only between sites with like neighbours, and to about 0.03 electron. In our tests an imbalance of under 0.2 electron followed the gradient poorly.", "At Li2, Vzz is under 0.005 in size, and is counted as zero."]}, "run_times": {"this_property": ["r²SCAN+rVV10 single point with electric field gradients (10 atoms, 162 k-points): 46 s on 4 vCPUs (Intel Xeon).", "r²SCAN+rVV10 single point (10 atoms, 162 k-points): 52 s on 4 vCPUs (Intel Xeon).", "Together these used 6.5 vCPU-minutes."]}}